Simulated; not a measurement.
{"formula": "C10H4BrFO3", "space_group": "P2_12_12_1", "property": "orbital make-up of the electronic states", "method": {"name": "r²SCAN+rVV10, with Löwdin's projections of the states", "program": "our DFT code", "known_error": "In our tests on 61 crystals, our DFT code and VASP agreed within 0.05 eV on a centre and 1 point on a share nine times in ten, but another choice of orbitals often changes a share by 10 to 60% of itself, and typically moves a centre by 0.1 eV, or by 0.3 for an early metal's d and 0.7 for a metal's p."}, "notes": ["Our DFT code projects the states on free atoms' orbitals, made orthogonal by Löwdin's method, and our own script averages over energy, so counts and shares are approximate.", "A shell's centre is the mean energy of the middle 80% of its filled states, over all its element's atoms, and its marks are the means around their 10% and 90% points. Its count includes its share of the bonds, so a formally empty shell has one too.", "Energies are from the valence-band top, and states are counted down to −12 eV. A shell may have gaps between its marks, so its centre is a mean and needn't be a level. Weight in a distant band can pull a mark far out, and the centre too.", "The shares of the highest filled and the lowest empty state are means over any states that are degenerate with them. Those within 0.3 eV can differ, since a flatter band nearby can outweigh that state.", "The rest of the states lies in shells that aren't named, such as most elements' outer s, or in no orbital, as between the atoms.", "These states are calculated without spin–orbit coupling, which would split Br 4p.", "The remaining notes are on the crystal's structure and ground state.", "In a crystal of molecules, the gap in r²SCAN+rVV10 was typically 35 to 45% narrower than by G₀W₀ in our tests."], "caution": "Some of these results are doubtful; see the notes after them.", "structure": {"cell": {"a": 4.486, "b": 5.765, "c": 33.32}, "sites": [["C", "4a", -0.0041, 0.1053, 0.4406], ["C", "4a", 0.0834, 0.0429, 0.8859], ["C", "4a", 0.0573, 0.2599, 0.4071], ["C", "4a", 0.0862, 0.2829, 0.68], ["C", "4a", 0.1302, 0.6991, 0.8455], ["C", "4a", 0.1327, 0.6327, 0.6396], ["C", "4a", 0.14, 0.8988, 0.4441], ["C", "4a", 0.2269, 0.673, 0.0297], ["C", "4a", 0.2168, 0.8274, 0.8791], ["C", "4a", 0.2153, 0.4992, 0.672], ["H", "4a", 0.1028, 0.7761, 0.4682], ["H", "4a", 0.2345, 0.5324, 0.8402], ["H", "4a", 0.1665, 0.1573, 0.5352], ["H", "4a", 0.2411, 0.7966, 0.6331], ["O", "4a", 0.0713, 0.9465, 0.0978], ["O", "4a", 0.1543, 0.1763, 0.9185], ["O", "4a", 0.1981, 0.4483, 0.5013], ["Br", "4a", 0.224, 0.1097, 0.724], ["F", "4a", 0.0676, 0.4233, 0.1958]], "relaxed_in": "r²SCAN+rVV10", "starting_structure": "a measured one from the Crystallography Open Database"}, "values": {"filled_shells": {"C 2p": {"electrons_per_atom": 2.5, "centre_eV": -5.3, "lower_mark_eV": -9.8, "upper_mark_eV": -0.9}, "H 1s": {"electrons_per_atom": 0.7, "centre_eV": -6.1, "lower_mark_eV": -10.2, "upper_mark_eV": -2.1}, "O 2p": {"electrons_per_atom": 4.3, "centre_eV": -3.8, "lower_mark_eV": -7.4, "upper_mark_eV": -0.3}, "Br 4p": {"electrons_per_atom": 5.0, "centre_eV": -2.14, "lower_mark_eV": -5.4, "upper_mark_eV": -0.6}, "F 2p": {"electrons_per_atom": 5.2, "centre_eV": -6.08, "lower_mark_eV": -9.5, "upper_mark_eV": -3.3}}, "shares_within_0.3_eV_of_the_valence_band_top_percent": {"O 2p": 50, "C 2p": 34, "Br 4p": 10, "H 1s": 3, "F 2p": 1, "the rest": 2}, "shares_within_0.3_eV_of_the_conduction_band_bottom_percent": {"C 2p": 75, "O 2p": 20, "Br 4p": 1, "the rest": 4}, "shares_of_the_highest_filled_state_percent": {"O 2p": 59, "C 2p": 32, "H 1s": 3, "Br 4p": 3, "the rest": 2}, "shares_of_the_lowest_empty_state_percent": {"C 2p": 77, "O 2p": 18, "Br 4p": 1, "the rest": 4}}, "ground_state": {"method": "r²SCAN+rVV10", "program": "our DFT code", "energy_above_hull_meV_per_atom": 320, "magnetic_order": "none"}, "notes_on_the_results": {"notes": ["What a shell has below the lowest energy that is counted, as in the 2s bands of N, O and F, is left out, so its count can be short. That limit may run through a band here, so the marks and centres of H 1s may depend on it."]}, "run_times": {"this_property": ["Our DFT code, r²SCAN+rVV10 single point with density of states (76 atoms, 90 k-points, 390-point k-mesh for the density of states): 15 min on 16 vCPUs (Intel Xeon)."]}}